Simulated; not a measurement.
{"formula": "Th2AlSi2", "space_group": "Immm", "property": "optical response and colour of a metal", "method": {"name": "r²SCAN", "program": "dft", "known_error": "In our tests on 21 metals, its reflectance near 633 nm missed the measured one by 4 percentage points in the median, but by 19 to 28 in copper, TiN and AuAl₂, and in an earlier test by 38 in VN."}, "notes": ["The spectrum is that of independent particles, without local fields or spin–orbit coupling. The free electrons' damping isn't calculated, but taken as 0.1 eV. The transitions between bands are smeared by 0.1 eV, and their lifetimes, which would smooth peaks and dips, are left out.", "A reflectance is a flat surface's at normal incidence, and the colour is that of its mirror reflection in daylight. They and ε are means over polarisations. The film is free-standing and has that mean ε, and the sunlight is AM1.5G. The sphere is far smaller than the wavelength, and a value for a range is a mean over photon energy.", "The lowest plasmon is taken as the first energy at which ε₁ rises through zero with an ε₂ under 2, or under 5 if that zero is sharp. The strongest peak of energy loss can lie far higher. Over 8 eV ε₁ often grazes zero, so the plasmon can be many eV wide, and another zero could have counted. Its energy hasn't been tested against measurement."], "structure": {"cell": {"a": 4.133, "b": 5.926, "c": 9.124}, "sites": [["Th", "4i", 0, 0, 0.2841], ["Al", "2b", 0, 0.5, 0.5], ["Si", "4g", 0, 0.2912, 0]], "relaxed_in": "r²SCAN", "starting_structure": "a calculated one from the Alexandria database"}, "values": {"unscreened_plasma_energy_of_free_electrons_eV": 4.22, "least_unscreened_plasma_energy_over_polarisations_eV": 3.72, "polarisation_of_plasmon_and_onset": "along b", "lowest_plasmon_eV": 14.9, "interband_onset_eV": null, "reflectance_percent": {"450 nm": 58, "550 nm": 58, "633 nm": 59, "650 nm": 59}, "permittivity_at_633_nm": {"ε1": -0.2, "ε2": 27}, "interband_ε2": {"0.5 eV": 55, "0.75 eV": 34, "1 eV": 35, "1.25 eV": 35, "1.5 eV": 31, "2 eV": 27, "3 eV": 17, "5 eV": 8.5}, "plasmonic_quality_−ε1/ε2_at_633_nm": 0.01, "colour_CIELAB": {"L*": 81, "a*": 1, "b*": 0, "C*": 1}, "sunlight_absorbed_by_an_opaque_piece_percent": 40, "daylight_through_a_10_nm_film_percent": 17, "width_of_hyperbolic_range_eV": 0.0, "absorption_of_a_small_sphere_in_water_um2_per_um3": {"400 to 700 nm": 11, "700 to 1350 nm": 4.3}, "mean_interband_ε2_from_800_to_2500_nm": 36}, "ground_state": {"method": "r²SCAN", "program": "dft", "energy_above_hull_meV_per_atom": 0, "magnetic_order": "none"}, "notes_on_the_results": {"notes": ["The free electrons' plasma energy is 4.22 eV (3.7 along a, 5.0 along b and 3.8 along c). The plasmon is given for light polarised along b, where the crystal conducts best. With the transitions between bands, the lowest plasmon lies at 14.90 eV, where that polarisation's ε₁ rises through zero and ε₂, with the free electrons' part, is 0.26.", "For light polarised along b, the ε₂ of the transitions between bands is already over 1 at 0.3 eV, the lowest energy that is looked at, so no onset is given. A clear window, in which it stays under 1 just above the plasmon, is looked for only where the plasmon lies under 5 eV.", "At 633 nm, by axis, ε is 4.2 + 32i along a, −11 + 30i along b and 5.9 + 21i along c. Depending on the polarisation, it reflects 59% along a, 67% along b and 50% along c, a contrast of 17 points.", "The absorption of a small sphere of it in water has no strong, clear peak between 0.5 and 5 eV, but rises to 63 μm² per μm³ by 5 eV. The sphere's plasmon needs ε₁ near −3.5 and a small ε₂.", "From 0.70 eV to 2.90 eV, ε₁ is negative for one polarisation and positive for another, and that is the widest of several such stretches. But to count as hyperbolic it has to be larger in size than ε₂ in both, and no such range is 0.05 eV wide. Within that stretch it comes nearest at 2.07 eV, where ε is 1.9 + 31i along a, −11 + 26i along b and 6.0 + 21i along c."]}, "run_times": {"this_property": ["r²SCAN single point with independent-particle optics (5 atoms, 576 k-points, 288-point k-mesh for the optics, 75 bands, k·p interpolation between the k-points): 61 s on 4 vCPUs (Intel Xeon)."]}}